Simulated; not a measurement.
{"material": "amorphous Ta₆₆Ge₂₉Nb₅ oxide", "family": "optical oxide films and glasses", "design": {"base": "Ta", "second": "Nb", "second_percent": 5, "third": "Ge", "third_percent": 29, "fourth": null, "fourth_percent": 0}, "nominal_atomic_percent": {"Ge": 8.64, "Nb": 1.49, "O": 70.19, "Ta": 19.67}, "method": "The learned potential PET-MAD-S 1.6 cooled 6 melts of about 99 atoms (starting temperature 4000 to 4400 K) at 87 to 96 K/ps, with its pressure corrected to DFT's, to 45% of their starting temperature, and then to 300 K in a few ps. r²SCAN+rVV10 then relaxed each glass's atoms and volume at 0 K. Springs kept the hot anions from pairing. So fast a quench leaves more disorder than a real glass has, and the composition may really crystallise or unmix. VASP then calculated the cells in r²SCAN+rVV10 at one k-point, without spin. A cell counts as relaxed if no force is over 0.15 eV/Å. A learned potential proposes how the ions follow a strain or a field, and directions in which it slides are pinned. That can leave one cell's modulus a fifth too high. The moduli are Voigt's averages, an upper bound. Neighbours are counted within 1.32 times the cation's usual distance to its three nearest anions, and their means are over the cations. The mean bond length averages each kind of bond's median. The formation energy is from the elements' crystals and molecules, whose runs had their own cutoff and k-meshes, with no correction. The electrons' responses are plain r²SCAN's. The spectrum is of independent electrons on a finer mesh, with the empty bands raised by HSE06's shift. Tauc's line is fitted where α is 30,000 to 200,000 per cm, and no gap is given where it ends well below the cells' lowest transitions. The index is at 633 nm, from ε∞ in a finite field, with that spectrum's dispersion.", "check_against_measurements": {"summary": "Against measurements on dense films and bulk glasses of oxides and oxynitrides, this method's mean error, and its root-mean-square error in a change, were: density 1% low and 5% (45 cases); Young's modulus 18% low and 21% (29 cases); index 1% high and 3% (34 cases); dielectric constant κ 3% low and 37% (76 cases); Tauc gap 13% low and 23% (31 cases, and 1 with no value). Over amorphous materials of all sorts, they were 1% high and 2% for 50 bond lengths, and 1% high and 13% for 53 coordination numbers. No formation energy or thermal conductivity was compared.", "properties": {"density": {"bar": "met", "least_change_taken_as_resolved": "12%"}, "Young's modulus": {"bar": "missed, with an error in a change of 21% (23% among films), against a bar of 11% and 64% for predicting no change", "least_change_taken_as_resolved": "26%"}, "refractive index": {"bar": "missed, with an error in a change of 4.1% among films, against a bar of 3.5% and 19% for predicting no change", "least_change_taken_as_resolved": "7%"}, "dielectric constant κ": {"bar": "missed, with an error in a change of 37% (45% among films), against a bar of 15% and 90% for predicting no change", "least_change_taken_as_resolved": "57%"}, "Tauc gap": {"bar": "missed, with an error in a change of 23%, against a bar of 9% and 39% for predicting no change", "least_change_taken_as_resolved": "26%"}, "mean bond length": {"bar": "missed, with an error in a change of 2.7% among films, against a bar of 2% and 22% for predicting no change", "least_change_taken_as_resolved": "4%"}, "mean coordination number": {"bar": "missed, with an error in a change of 13% (15% among films), against a bar of 10% and 69% for predicting no change", "least_change_taken_as_resolved": "17%"}}}, "density_g_per_cm3": {"mean": 6.162, "standard_error": 0.052, "cells": 6}, "youngs_modulus_gpa": {"mean": 72.198, "standard_error": 3.011, "cells": 6}, "refractive_index": {"mean": 1.965, "standard_error": 0.013, "cells": 4}, "static_dielectric_constant": {"mean": 15.191, "standard_error": 0.634, "cells": 4}, "tauc_gap_ev": {"mean": 4.846, "standard_error": 0.032, "cells": 4}, "mean_coordination": {"mean": 5.073, "standard_error": 0.035, "cells": 6}, "mean_bond_length_angstrom": {"mean": 1.898, "standard_error": 0.003, "cells": 6}, "formation_energy_ev_per_atom": {"mean": -2.664, "standard_error": 0.017, "cells": 6}, "reuss_lower_bound_on_youngs_modulus_gpa": 63.906, "neighbours": {"Ge": {"O": {"number": 4.176, "median_distance_angstrom": 1.759}}, "Nb": {"O": {"number": 5.0, "median_distance_angstrom": 1.89}}, "O": {"Ge": {"number": 0.511, "median_distance_angstrom": 1.759}, "Nb": {"number": 0.108, "median_distance_angstrom": 1.89}, "Ta": {"number": 1.535, "median_distance_angstrom": 1.945}}, "Ta": {"O": {"number": 5.47, "median_distance_angstrom": 1.945}}}, "spectrum": {"note": "Near and below the gap it includes the defect states that so fast a quench leaves.", "photon_energy_ev": [3.8, 4.3, 4.8, 5.3, 5.8, 6.3, 6.8, 7.3, 7.8], "epsilon_2": [0.0, 0.0, 0.019, 0.582, 2.225, 3.982, 4.633, 4.606, 4.238]}, "notes_on_the_results": {"remarks": ["HSE06's highest filled and lowest empty levels at Γ, which may be a defect's, lie 4.63, 5.02, 4.76, 4.98 eV apart in the cells. It puts the six levels on each side of the gap 1.09 eV further apart, on average, than r²SCAN does.", "Tauc's line is fitted to the cells' mean r²SCAN spectrum of independent electrons, raised by that much, where α is 30,000 to 200,000 cm⁻¹. α first reaches 10,000 cm⁻¹ at 5.00 eV and 100,000 cm⁻¹ at 5.45 eV.", "The cells' own indices are 1.993, 1.956, 1.935, 1.977, and those cells' mean density is 6.182 g/cm³."]}, "run_times": ["melt and quench on the learned potential PET-MAD-S 1.6 (with VASP's single points, to correct its pressure), 6 runs (97 to 101 atoms): 6,169 to 7,668 s each on 4 vCPUs (AMD EPYC).", "r²SCAN+rVV10 relaxation in VASP, 6 runs (97 to 101 atoms): 475 to 3,402 s each on 16 vCPUs (AMD EPYC).", "r²SCAN response to a field in VASP, 4 runs (97 to 101 atoms): 1,299 to 3,946 s each on 16 vCPUs (AMD EPYC, Intel Xeon).", "r²SCAN+rVV10 force constants in VASP, 4 runs (97 to 101 atoms): 930 to 1,409 s each on 16 vCPUs (AMD EPYC, Intel Xeon).", "r²SCAN+rVV10 elastic constants in VASP, 6 runs (97 to 101 atoms): 1,668 to 3,182 s each on 16 vCPUs (AMD EPYC, Intel Xeon).", "HSE06 levels in VASP, 4 runs (97 to 101 atoms): 315 to 397 s each on 16 vCPUs (AMD EPYC).", "r²SCAN optical spectrum in VASP, 4 runs (97 to 101 atoms): 677 to 929 s each on 16 vCPUs (AMD EPYC, Intel Xeon)."]}